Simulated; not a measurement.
{"formula": "Ni6SbAs", "space_group": "P4/mmm", "property": "plasma frequency and Fermi velocity", "method": {"name": "r²SCAN", "program": "The DFT code and BoltzTraP2 26.3.1", "known_error": "In our tests on 28 metals, its plasma frequencies missed the measured ones by 13% in the median and were mostly too high, most of all in the magnets Fe and FeSn, at 1.7 and 2.6 times the measured."}, "notes": ["BoltzTraP2 interpolated the bands from 495 irreducible k-points. The sums over the Fermi surface are at 300 K, without spin–orbit coupling. The plasma frequency is Drude's, unscreened. All electrons are taken to have one mean free path λ, which isn't calculated. Correlations that make electrons heavier are left out.", "These are the figures of the magnetic order that is given, and can change much with that order."], "caution": "The crystal's structure or ground state is in some doubt; see the notes after the results.", "values": {"plasma_frequency_eV": 3.66, "rms_fermi_velocity_1e5_m_per_s": 2.65, "resistivity_times_mean_free_path_1e-16_ohm_m2": 11.3, "lowest_plasma_frequency_eV": 3.17, "highest_plasma_frequency_eV": 3.88, "resistivity_times_mean_free_path_along_best_axis_1e-16_ohm_m2": 10.2, "resistivity_times_mean_free_path_along_worst_axis_1e-16_ohm_m2": 14.5, "spin_polarisation_of_current_percent": 47}, "structure": {"cell": {"a": 3.639, "c": 7.213}, "sites": [["Ni", "1a", 0, 0, 0], ["Ni", "1b", 0, 0, 0.5], ["Ni", "4i", 0, 0.5, 0.2618], ["Sb", "1c", 0.5, 0.5, 0], ["As", "1d", 0.5, 0.5, 0.5]], "relaxed_in": "r²SCAN", "starting_structure": "a calculated one from the Alexandria database"}, "ground_state": {"method": "r²SCAN", "program": "dft", "energy_above_hull_meV_per_atom": 68, "magnetic_order": "ferromagnetic", "kind_of_order_is_decided_in_this_method": false}, "notes_on_the_results": {"notes": ["The plasma frequency is 3.88 eV in the ab plane and 3.17 along c, with a root mean square of 3.66.", "The resistivity times λ is 10.2 × 10⁻¹⁶ Ω m² in the ab plane and 14.5 along c, with a harmonic mean of 11.3.", "The mean plasma frequency is 3.13 eV for the majority spin and 1.89 eV for the minority spin, which add in squares. In these sums the two spins have 0.53 and 0.33 states per eV and atom, with root-mean-square velocities of 2.89 and 2.21 × 10⁵ m/s. With one relaxation time, the current's spin polarisation is 47%, in favour of the majority spin.", "The remaining notes are on the crystal's structure and ground state.", "The magnetic order is undecided, since the lowest states are too close to rank with confidence. DFT often gives a metal weak moments that the real one lacks, so this one's may not be real."]}, "run_times": {"this_property": ["r²SCAN single point with band energies, 5 runs (8 atoms, 968 k-points, spin-polarised): from 22 s (bands at 196 k-points) to 44 s (bands at 320 k-points) on 16 vCPUs (Intel Xeon), summing to 2.6 min.", "BoltzTraP2, band interpolation and Boltzmann transport, 3 runs (8 atoms, 14 bands): from 10 s (495 irreducible k-points) to 12 s (90 irreducible k-points) on 4 vCPUs (AMD EPYC), summing to 33 s.", "Together these used 45 vCPU-minutes."]}}